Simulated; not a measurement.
{"formula": "Sc2OsRh", "space_group": "Fm-3m", "property": "optical response and colour of a metal", "method": {"name": "r²SCAN", "program": "dft", "known_error": "In our tests on 21 metals, its reflectance near 633 nm missed the measured one by 4 percentage points in the median, but by 19 to 28 in copper, TiN and AuAl₂, and in an earlier test by 38 in VN."}, "notes": ["The spectrum is that of independent particles, without local fields or spin–orbit coupling. The free electrons' damping isn't calculated, but taken as 0.1 eV. The transitions between bands are smeared by 0.1 eV, and their lifetimes, which would smooth peaks and dips, are left out.", "A reflectance is a flat surface's at normal incidence, and the colour is that of its mirror reflection in daylight. They and ε are means over polarisations. The film is free-standing and has that mean ε, and the sunlight is AM1.5G. The sphere is far smaller than the wavelength, and a value for a range is a mean over photon energy. The dip is the lowest clear local minimum from 390 to 750 nm, and its place is only rough.", "The lowest plasmon is taken as the first energy at which ε₁ rises through zero with an ε₂ under 2, or under 5 if that zero is sharp. The strongest peak of energy loss can lie far higher. Over 8 eV ε₁ often grazes zero, so the plasmon can be many eV wide, and another zero could have counted. Its energy hasn't been tested against measurement."], "caution": "The crystal's structure or ground state is in some doubt; see the notes after the results.", "structure": {"cell": {"a": 6.408}, "sites": [["Sc", "8c", 0.25, 0.25, 0.25], ["Os", "4a", 0, 0, 0], ["Rh", "4b", 0.5, 0.5, 0.5]], "relaxed_in": "r²SCAN", "starting_structure": "a calculated one from the Materials Project"}, "values": {"unscreened_plasma_energy_of_free_electrons_eV": 6.78, "lowest_plasmon_eV": 11.48, "interband_onset_eV": null, "reflectance_percent": {"450 nm": 39, "550 nm": 34, "633 nm": 56, "650 nm": 59}, "permittivity_at_633_nm": {"ε1": -5.5, "ε2": 11}, "dip_in_reflectance": {"wavelength_nm": 550, "reflectance_percent": 34}, "interband_ε2": {"0.5 eV": 14, "0.75 eV": 6.8, "1 eV": 17, "1.25 eV": 15, "1.5 eV": 18, "2 eV": 9.2, "3 eV": 11, "5 eV": 14}, "plasmonic_quality_−ε1/ε2_at_633_nm": 0.52, "colour_CIELAB": {"L*": 70, "a*": 14, "b*": 2, "C*": 14}, "sunlight_absorbed_by_an_opaque_piece_percent": 41, "daylight_through_a_10_nm_film_percent": 44, "absorption_of_a_small_sphere_in_water_um2_per_um3": {"400 to 700 nm": 18, "700 to 1350 nm": 6.4}, "mean_interband_ε2_from_800_to_2500_nm": 14}, "ground_state": {"method": "r²SCAN", "program": "dft", "energy_above_hull_meV_per_atom": 22, "magnetic_order": "none"}, "notes_on_the_results": {"notes": ["The mean ε₁ first rises through zero at 2.18 eV, but with an ε₂ of 7.8 that is too damped to count as a plasmon. The lowest zero that is sharp, or has little loss, is the plasmon at 11.48 eV.", "Up to 8 eV, the mean ε₂ of the transitions between bands has local peaks of 18 at 1.5 eV and 21 at 4.2 eV. It is already over 1 at 0.3 eV, the lowest energy that is looked at, so no onset is given. A clear window, in which it stays under 1 just above the plasmon, is looked for only where the plasmon lies under 5 eV.", "Between 0.5 and 5 eV, a small sphere of it in water absorbs with its most prominent peak at 2.12 eV, where its cross-section for each volume is 27 μm² per μm³ and ε is −1.6 + 8.1i. By 5 eV that cross-section has risen further, to 39. The sphere's plasmon needs ε₁ near −3.5 and a small ε₂.", "The remaining notes are on the crystal's structure and ground state.", "Another structure of this formula, one from Alexandria in space group P4/mmm, lies 13 meV per atom below the crystal."]}, "run_times": {"this_property": ["r²SCAN single point with independent-particle optics (4 atoms, 1,024 k-points, 69 bands, k·p interpolation between the k-points): 12 s on 4 vCPUs (AMD EPYC)."]}}